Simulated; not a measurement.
{"formula": "Y3Sc2Al3O12", "space_group": "Ia-3d", "property": "relaxed structure and ground state", "method": {"name": "MS2", "program": "VASP 6.6.1", "in_general": "The crystal is relaxed with density functional theory in VASP, a plane-wave PAW code, using MS2, a meta-GGA functional, with spin. DFT starts from a learned potential's guess (PET-MAD or PET-OMat) where that lies near the starting structure, and from the starting structure too where the guess goes far. A few collinear magnetic orders are tried wherever a moment survives, and the relaxation keeps the starting symmetry unless such an order lowers it. All this is at 0 K, for perfectly ordered crystals, without zero-point energy, spin–orbit coupling, a Hubbard U or long-range dispersion forces. VASP gives the energies, forces and stresses, and our own optimiser moves the atoms and the cell, with the stress corrected for the finite cutoff. In our tests, runs on one structure settled in states up to 0.17 eV per atom apart, and volumes were up to 8% too small."}, "values": {"volume_Å3_per_atom": 11.7, "density_g_per_cm3": 4.47, "formation_energy_eV_per_atom": -3.527, "band_gap_eV": 4.71, "least_direct_gap_eV": 4.71, "magnetic_order": "none"}, "structure": {"cell": {"a": 12.323}, "sites": [["Y", "24c", 0.125, 0, 0.25], ["Sc", "16a", 0, 0, 0], ["Al", "24d", 0.375, 0, 0.25], ["O", "96h", 0.0314, 0.0569, 0.6568]], "relaxed_in": "MS2", "starting_structure": "a calculated one from the Materials Project", "before_relaxation": {"space_group": "Ia-3d", "cell": {"a": 12.447}, "sites": [["Y", "24c", 0.125, 0, 0.25], ["Sc", "16a", 0, 0, 0], ["Al", "24d", 0.375, 0, 0.25], ["O", "96h", 0.0313, 0.0565, 0.6568]]}}, "notes_on_the_results": {"notes": ["Relaxed Y₃Sc₂Al₃O₁₂: space group Ia-3d, 80 atoms in the primitive cell, 11.70 Å³ per atom, 4.47 g/cm³", "Neighbours: Y has 8 O (4 at 2.35 and 4 at 2.44 Å). Sc has 6 O at 2.09 Å [ScO₆ octahedron, angles 86 to 94°]. Al has 4 O at 1.77 Å [AlO₄ tetrahedron, angles 99 to 115°]. O has 1 Al at 1.77 Å, 1 Sc at 2.09 Å (Al–O–Sc 126°) and 2 Y at 2.35 and 2.44 Å. The shortest Y–Al distance is 3.08 Å, Y–Sc 3.44 Å, Sc–Al 3.44 Å, Y–Y 3.77 Å and Al–Al 3.77 Å.", "Formation energy: −3.527 eV per atom, from hcp Y (space group P6_3/mmc, ferromagnetic in MS2, unlike the real metal), hcp Sc (space group P6_3/mmc, ferromagnetic in MS2, unlike the real metal), fcc Al (space group Fm-3m) and O₂ molecules.", "Magnetism: no moments survive from a start with parallel spins.", "Band gap (MS2): 4.71 eV, direct, at Γ."]}, "run_times": {"this_calculation": ["The learned potential PET-MAD, first guess at the structure, which DFT may not use (80 atoms): 20 s on 4 vCPUs (AMD EPYC).", "VASP, MS2 single point, 2 runs (80 atoms): 16 min (3×3×3 k-mesh) and 31 min (2×2×2 k-mesh, spin-polarised, light settings) on 16 vCPUs (AMD EPYC).", "The learned potential PET-OMat, finite-difference Hessian to precondition DFT's relaxation (80 atoms): 17 s on 4 vCPUs (AMD EPYC).", "VASP, MS2 relaxation (80 atoms, 2×2×2 k-mesh, 3 steps): 30 min on 16 vCPUs (AMD EPYC).", "VASP, MS2 single point with band energies (80 atoms, 3×3×3 k-mesh, bands at 10 k-points): 46 min on 16 vCPUs (AMD EPYC).", "Together these used 33 vCPU-hours."]}}